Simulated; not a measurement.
{"formula": "Hf3GeO8", "space_group": "P-43m", "property": "point defect", "of": {"defect": "Sb on Ge's site"}, "method": {"name": "HSE06 supercell at one k-point, with the atoms held where r²SCAN left them after a search in PBEsol, and corrected for its size", "program": "VASP 6.6.1, with our DFT code for the band gap and the permittivities, and pydefect 0.10.1 for the correction", "known_error": "Twenty donors' levels were 0.13 eV from measured ones on average, but the eight deeper than 0.1 eV were 0.3 off and the worst 1.2."}, "notes": ["Charges from +1 to −1 were calculated, in a supercell of 96 atoms whose images lie 10.1 Å apart. There, at one mean-value k-point, away from Γ, VASP relaxed ten defect structures with PBEsol, and then, with r²SCAN, the best at each charge that the defect held. A relaxation stops, often at its first step in the second functional, once it is predicted to gain under 4 meV more in the first or 8 meV in the second, and that gain is counted. One that runs out of steps may have up to 50 meV left. The size correction (after Kumagai and Oba) uses a static permittivity of 19.7.", "VASP then ran HSE06 on three of the defect's structures and on the perfect cell, with the atoms held. Those are the states that were stable in r²SCAN or might become so, and the hybrid hasn't tested any other charge. The valence-band top is the perfect cell's highest level, moved by r²SCAN's step from its k-point to the true top, and the gap of 6.1 eV is HSE06's by our DFT code. These values leave out spin–orbit coupling, which hardly changes the ground state's gap.", "Only the nearest neighbours are listed, so longer bonds may be left out.", "The remaining notes are on the crystal's structure and ground state.", "The gap in r²SCAN is typically 20 to 30% too narrow, by our tests."], "caution": "Some of these results are doubtful; see the notes after them.", "values": {"host_band_gap_eV": 6.1, "stable_charges": [1, -1], "transition_levels": [{"charges": "+1/-1", "above_valence_band_eV": 4.19, "below_conduction_band_eV": 1.92}]}, "structure": {"cell": {"a": 5.036}, "sites": [["Hf", "3c", 0, 0.5, 0.5], ["Ge", "1a", 0, 0, 0], ["O", "4e", 0.2043, 0.2043, 0.2043], ["O", "4e", 0.6997, 0.6997, 0.6997]], "relaxed_in": "r²SCAN", "starting_structure": "a calculated one from the Alexandria database"}, "ground_state": {"method": "r²SCAN", "program": "our DFT code", "energy_above_hull_meV_per_atom": 13, "magnetic_order": "none"}, "notes_on_the_results": {"notes": ["As the Fermi level rises through the gap, the defect's charge goes from +1 to −1. (+1/−1) lies 4.19 eV above the valence-band top and 1.92 eV below the conduction-band bottom. It takes more than one electron at once (negative U), and there the charge 0 lies 0.13 eV higher.", "Counting from the valence-band top, the study from r²SCAN's energies, in the same gap, has (+1/−1) at 4.17 eV.", "At a charge of +1, it has 4 O at 1.91 Å, where Ge had 4 O at 1.78 Å. At a charge of −1, it has 8 O at 2.12 to 2.55 Å, where Ge had 8 O at 1.78 to 2.62 Å.", "HSE06 often makes so wide a gap too narrow, by a few tenths of an eV or, in the widest, by over 2 eV, so levels may lie further from one edge or both than is given, and one just inside the true gap may be missed.", "Another form of this crystal is 1 meV per atom lower, so this one may be unstable to a distortion that this supercell can't hold."]}, "run_times": {"this_property": ["Our DFT code, r²SCAN single point (12 atoms, 5×5×5 k-mesh): 7 s on 4 vCPUs (AMD EPYC).", "Our DFT code, HSE06 single point with band energies (12 atoms, 54 k-points, bands at 1 k-point): 20 s on 16 vCPUs (AMD EPYC).", "Our DFT code, r²SCAN single point with band energies (12 atoms, 128 k-points, bands at 4 k-points): 7 s on 4 vCPUs (AMD EPYC).", "Our DFT code, r²SCAN DFPT Γ-point phonons, permittivity and Born charges with their ground state (12 atoms, 5×5×5 k-mesh, further k-points of its own for the field's response): 22 s on 16 vCPUs (AMD EPYC).", "pydefect, finite-size charge corrections, 11 runs: 2 to 4 s each on 4 vCPUs, summing to 35 s.", "Its runs, timed or not, include those on the perfect crystal, and the semilocal search for the defect's structures."]}}